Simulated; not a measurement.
{"formula": "AcRhPbO", "space_group": "P4/nmm", "property": "relaxed structure and formation energy", "method": {"name": "r²SCAN", "program": "dft", "known_error": "On compounds other than oxides and halides in our tests, it missed measured formation enthalpies by 0.06 eV per atom and volumes by 1.6% on average."}, "notes": ["A learned potential took the relaxation's first steps, and DFT finished it. No distortion of lower symmetry was looked for, except any that an order of spins or orbitals brings, so the crystal may be unstable against one.", "The values with spin–orbit coupling rest on a further run, with no atom moved. All the others leave it out.", "The hull is built from a list of measured and predicted phases of these elements, in the same method. Most of those were relaxed by a learned potential and then loosely by DFT, which in a few left the potential's cell as it was.", "In our tests the cohesive energies of 22 transition metals missed by 0.4 eV per atom on average, and a compound carries its elements' errors in proportion.", "Without spin–orbit coupling, which lowers free atoms of Tl, Pb, Bi and Po, the cohesive energy is too high.", "The states at the Fermi level are averaged over about 0.1 eV.", "The formation energy is relative to fcc Ac, fcc Rh, fcc Pb and O₂ molecules.", "Our list of phases has no other structure of this formula, so none was compared.", "Actinium has no stable isotope, so this crystal is radioactive."], "values": {"formation_energy_eV_per_atom": -1.784, "energy_above_hull_meV_per_atom": 0, "cohesive_energy_eV_per_atom": 5.44, "band_gap_eV": 0.0, "states_at_fermi_level_per_eV_per_atom": 0.15, "unenhanced_sommerfeld_coefficient_mJ_per_K2_per_mol_of_atoms": 0.34, "density_g_per_cm3": 10.3, "volume_Å3_per_atom": 22.29, "magnetic_order": "none", "formation_energy_with_spin_orbit_eV_per_atom": -1.789, "band_gap_with_spin_orbit_eV": 0.0, "states_at_fermi_level_with_spin_orbit_per_eV_per_atom": 0.16, "dimensions_of_bonding": 3, "is_polar": false, "nearest_neighbours_Å": {"Ac–O": 2.49, "Rh–Pb": 2.66}, "neighbours": {"Ac": "4 O at 2.49 Å, 4 Pb at 3.65 Å and 4 Ac at 3.92 Å", "Rh": "4 Pb at 2.66 Å and 4 Rh at 3.07 Å", "Pb": "4 Rh at 2.66 Å and 4 Ac at 3.65 Å", "O": "4 Ac at 2.49 Å [OAc₄ tetrahedron, angles 104 to 121°]"}, "lowest_mixture_of_other_formulas": [{"formula": "Ac2O3", "space_group": "P-3m1", "share_of_atoms": 0.312, "formation_energy_eV_per_atom": -3.6, "structure_is_from": "the Materials Project"}, {"formula": "RhPb", "space_group": "P-62m", "share_of_atoms": 0.25, "formation_energy_eV_per_atom": -0.156, "structure_is_from": "our own calculations"}, {"formula": "AcRh2Pb", "space_group": "Pmma", "share_of_atoms": 0.25, "formation_energy_eV_per_atom": -0.594, "structure_is_from": "Alexandria"}, {"formula": "PbAcO", "space_group": "P4/nmm", "share_of_atoms": 0.188, "formation_energy_eV_per_atom": -2.31, "structure_is_from": "Alexandria"}], "energy_above_that_mixture_meV_per_atom": -39}, "structure": {"origin_choice": 2, "cell": {"a": 4.347, "c": 9.44}, "sites": [["Ac", "2c", 0.25, 0.25, 0.3708], ["Rh", "2a", 0.75, 0.25, 0], ["Pb", "2c", 0.25, 0.25, 0.8371], ["O", "2b", 0.75, 0.25, 0.5]], "relaxed_in": "r²SCAN", "before_relaxation": {"source": "a calculated one from the Alexandria database", "space_group": "P4/nmm", "origin_choice": 2, "cell": {"a": 4.389, "c": 9.395}, "sites": [["Ac", "2c", 0.25, 0.25, 0.3717], ["Rh", "2a", 0.75, 0.25, 0], ["Pb", "2c", 0.25, 0.25, 0.8341], ["O", "2b", 0.75, 0.25, 0.5]]}}, "notes_on_the_results": {"notes": ["Through its 4 O, Ac shares edges with 4 Ac, and corners with 4 Ac (Ac–O–Ac 121°). That count leaves out Rh and Pb.", "The RhPb in the mixture lies 9 meV per atom below a measured form, which is in space group P6/mmm (COD 1537877).", "The relaxed crystal is itself among the listed phases, one from Alexandria.", "No lower state came from starting with parallel spins.", "Its electrons could fill whole bands, but these overlap the next by at least 1.31 eV."]}, "run_times": {"relaxation_and_ground_state": ["The learned potential PET-MAD, first guess at the structure, which DFT may not use (8 atoms): 9 s on 4 vCPUs (AMD EPYC).", "r²SCAN single point, 5 runs (8 atoms): from 12 s (192 k-points, light settings) to 44 s (64 k-points, spin-polarised) on 4 vCPUs (Intel Xeon), summing to 2.4 min.", "r²SCAN relaxation (8 atoms, 216 k-points, 8 steps): 3.1 min on 4 vCPUs (Intel Xeon).", "r²SCAN single point with band energies (8 atoms, 294 k-points, bands at 126 k-points): 31 s on 4 vCPUs (Intel Xeon).", "r²SCAN single point with density of states (8 atoms, 147 k-points, 1,176-point k-mesh for the density of states): 30 s on 4 vCPUs (Intel Xeon).", "r²SCAN+SOC single point with density of states (8 atoms, 147 k-points, 1,176-point k-mesh for the density of states): 3.2 min on 16 vCPUs (Intel Xeon).", "Together these used 79 vCPU-minutes."]}}